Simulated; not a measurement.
{"formula": "Sr4MoO6", "space_group": "C2/c", "property": "lattice thermal conductivity", "of": {"temperature_K": 300}, "method": {"name": "the phonons' Boltzmann equation with three-phonon, four-phonon and isotope scattering but none by spins, and wave-like tunnelling between branches, on forces from r²SCAN+U", "program": "The DFT code, phono3py 4.13 and FourPhonon 1.3, with our own scripts for the force constants", "known_error": "Our test against measurement left out runs that failed such a check."}, "notes": ["Those differ slightly, which adds to the error of any difference between the runs, and can by itself fail a check.", "The crystal is taken as perfectly ordered, and any mixing of its elements on one kind of site, as in a solid solution, would usually lower the conductivity, and greatly if their masses differ widely.", "The forces are those of the antiferromagnetic state that was calculated, at 0 K. Heat that the spins carry is left out, and so is their scattering of phonons. That scattering would lower the lattice's part, above all where the spins are disordered. In our test at 300 K, MnF₂, MnO and MnTe, and NiO and Fe₂O₃ with a U, came out at 0.7 to 1.4 times their measured conductivities, but Cr₂O₃ at 3.4 times.", "An element's sites are numbered in the order in which the structure lists them.", "Wavevectors q are in the reciprocal axes of the conventional cell.", "The remaining notes are on the crystal's structure and ground state.", "The gap in r²SCAN+U may be too narrow, but a U on Mo or W can also open a gap in a crystal that is really a metal.", "r²SCAN+U can choose the wrong magnetic order, or give one to a crystal that really has none.", "With a U, an order of the d orbitals can distort a crystal far more than it really does."], "caution": "Some of these results are doubtful; see the notes after them.", "values": {"conductivity_W_per_m_K": null}, "structure": {"cell": {"a": 9.763, "b": 9.765, "c": 7.01, "beta": 90.74}, "sites": [["Sr", "4e", 0, 0.1109, 0.25], ["Sr", "4e", 0, 0.745, 0.25], ["Sr", "8f", 0.1823, 0.4289, 0.3886], ["Mo", "4c", 0.25, 0.25, 0], ["O", "8f", 0.0735, 0.3547, 0.0588], ["O", "8f", 0.135, 0.0826, 0.9301], ["O", "8f", 0.2415, 0.3184, 0.7127]], "relaxed_in": "r²SCAN+U (U = 2.7 eV on Mo)", "starting_structure": "a calculated one from the Alexandria database"}, "ground_state": {"method": "r²SCAN+U", "program": "dft", "energy_above_hull_meV_per_atom": 27, "magnetic_order": "antiferromagnetic"}, "notes_on_the_results": {"notes": ["The conductivity isn't settled, since the fitted force constants miss the cubic forces by 31.7%, where the limit is 25%. That is a failure of the fit, which in a magnet or a metal can come of the electrons changing their state as the atoms move.", "The solution itself came to 3.28 W/(m K), as a mean over directions. That and the figures below may be far off, and count as no values. The force constants were fitted to the forces in 36 randomly displaced supercells, with Born charges found by perturbation theory with PBEsol+U, on the crystal as relaxed in that, with a U of 4.38 eV on Mo.", "By direction, the solution came to 3.95 W/(m K) along a, 2.76 along b and 3.12 along c, and its principal values are 2.76, 2.77 and 4.31. The lowest lies along b.", "The heat capacity is 2.33 MJ/(m³ K). In displacements as large as classical thermal motion's, the cubic forces are 16% of the harmonic ones. The strongest bonds set that figure, which says little of a loosely held atom. Over all the modes, most of which carry little heat, the phonons' widths are on average 2.6% of their frequencies. Four-phonon collisions make 5% of the scattering of those that carry the heat.", "Half of the heat is carried by phonons below 60 cm⁻¹, and nine tenths below 196, in a spectrum that reaches 607. Half is carried by free paths of over 17 nm, in modes that hold 0.93% of the heat capacity. Half is carried by phonons that are faster than 2.8 km/s, and half by those that live longer than 5.9 ps. These medians follow whichever modes still carry the heat, so more scattering can raise them.", "By frequency, in steps of 50 cm⁻¹ from zero, the shares of the heat are 34, 38, 12, 6, 4 and 1%, with 4% above 300. By branch, counted from the lowest at each wavevector, the first 6 carry 18, 25, 23, 4, 3 and 1%, and the other 60 together 28%.", "These are the 8 modes with the largest shares of the heat on this mesh of 250 wavevectors, each with its number of equivalent wavevectors, its frequency, speed and lifetime, and their joint share: branch 3 at q = (1/5, 0, 0), ×2, 42 cm⁻¹, 6.1 km/s, 22 ps, 4.4%; branch 3 at q = (1/5, 1/5, 0), ×4, 55 cm⁻¹, 5.5 km/s, 9.5 ps, 2.9%; branch 2 at q = (1/5, 0, 0), ×2, 24 cm⁻¹, 3.4 km/s, 43 ps, 2.7%; branch 2 at q = (1/5, 1/5, 0), ×4, 33 cm⁻¹, 3.4 km/s, 23 ps, 2.6%; branch 3 at q = (0, 0, 1/5), ×2, 51 cm⁻¹, 5.3 km/s, 11 ps, 2.6%; branch 3 at q = (0, 1/5, 0), ×2, 35 cm⁻¹, 5.1 km/s, 18 ps, 2.5%; branch 3 at q = (0, 1/5, 1/5), ×4, 59 cm⁻¹, 4.9 km/s, 7.2 ps, 2.1%; branch 1 at q = (1/5, 0, 0), ×2, 24 cm⁻¹, 3.4 km/s, 29 ps, 1.9%. The modes nearest Γ also stand for the longer waves that the mesh misses, so their shares, and those of the lowest frequencies, depend on the mesh.", "It would be 4% higher without four-phonon scattering, the same with one isotope of each element, and the same by relaxation times. Tunnelling between modes gives 16% of it, or 0.52 W/(m K), which is left out of the shares of the heat above. Our own correction for the longest sound waves, which phono3py's mesh samples poorly, gives 13% of the conductivity. In grains of 100 nm, whose walls scatter every phonon, it is 2.64 W/(m K), or 80% as much. That includes 0.52 W/(m K) of tunnelling, which was calculated again with the walls' scattering added to the modes' widths. Of the heat in those grains, tunnelling aside, half is carried below 71 cm⁻¹ and nine tenths below 223, and the lowest three branches carry 56%. With tunnelling, the conductivity within such a grain is 3.08 W/(m K) along a, 2.21 along b and 2.61 along c. Tunnelling isn't calculated again for the mean values without four-phonon scattering and with one isotope of each element, but is held at 0.52 W/(m K).", "By the fitted force constants, the lowest optical mode at Γ is 77 cm⁻¹, with 87% of its kinetic energy on Sr (60% on Sr2 and 19% on Sr3) and 13% on O; and the lowest mode of the waves that double the cell, at q = (0, 0, 1/2), is 56 cm⁻¹, moving the atoms mostly along b, with 75% of its kinetic energy on Sr (29% on Sr2 and 27% on Sr3) and 15% on O. A mode can be low because its atoms are heavy, so these shares needn't show which atom is held most loosely.", "A separate calculation of its harmonic spectrum, by frozen waves, found no imaginary mode at its own wavevectors.", "The remaining notes are on the crystal's structure and ground state.", "The crystal's relaxation began in space group R-3c with 22 atoms in the primitive cell, and didn't keep that symmetry."]}, "run_times": {"this_property": ["Drawing of randomly displaced supercells: 3 s on 4 vCPUs (AMD EPYC).", "r²SCAN+U single point, with its SCF unconverged, 3 runs (220 atoms, spin-polarised): from 56 min (4 k-points) to 2.7 h (2×2×2 k-mesh) on 32 vCPUs, summing to 5.0 h.", "r²SCAN+U single point (220 atoms, 4 k-points, spin-polarised): 5.4 h on 32 vCPUs (Intel Xeon).", "r²SCAN+U single point, 3 runs (4 k-points, spin-polarised): from 1.9 min (132 atoms) to 21 min (220 atoms) on 16 vCPUs (AMD EPYC), summing to 25 min.", "r²SCAN+U single point, out of memory (220 atoms, 2×2×2 k-mesh, spin-polarised): 40 s on 32 vCPUs (AMD EPYC).", "r²SCAN+U single point, 35 runs (spin-polarised): from 2.5 min (132 atoms, 4 k-points) to 18 min (220 atoms, 2×2×2 k-mesh) on 16 vCPUs (AMD EPYC), summing to 3.6 h.", "PBEsol+U single point, 3 runs (44 atoms, spin-polarised): from 11 s (16 k-points) to 39 s (60 k-points) on 16 vCPUs (AMD EPYC), summing to 64 s.", "PBEsol+U search for the lowest filling of the orbitals (44 atoms, 4 k-points, spin-polarised, light settings): 5.4 min on 4 vCPUs (AMD EPYC).", "PBEsol+U relaxation (44 atoms, 16 k-points, spin-polarised, 7 steps): 31 s on 16 vCPUs (AMD EPYC).", "PBEsol+U single point with band energies, 3 runs (44 atoms, 60 k-points, spin-polarised): from 32 s (bands at 10 k-points) to 79 s (bands at 69 k-points) on 16 vCPUs (AMD EPYC), summing to 2.8 min.", "PBEsol+U DFPT permittivity and Born charges with their ground state (44 atoms, 24 k-points, 96-point k-mesh for the field's response in a reduced basis, spin-polarised): 32 min on 16 vCPUs (AMD EPYC).", "phono3py and FourPhonon, phonon Boltzmann transport with three-phonon scattering and randomly sampled four-phonon processes, after a fit of force constants to given forces (22 atoms, 250 three-phonon q-points): 5.2 min on 16 vCPUs (AMD EPYC).", "Together these used 408 vCPU-hours."]}}